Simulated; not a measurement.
{"material": "amorphous Zr₀.₆Sc₀.₄O₁.₈ on 4H-SiC", "family": "amorphous insulators on GaN and silicon carbide", "design": {"channel": "4H-SiC", "host": "Zr", "guest": "Sc", "share": 0.4, "nitrogen": 0}, "what": "one periodic stack of amorphous Zr₀.₆Sc₀.₄O₁.₈ and 4H-SiC(0001), with two interfaces", "formula": "Sc14Zr21C120H24O75Si120", "method": "Quenched from the melt with the learned potential PET-MAD, and partly relaxed in r²SCAN with the channel's inner planes held. The barriers use this stack's line-up, HSE06 edges for the channel, and dielectric-dependent PBE0 edges for the vibrating glass. The channel is two mirrored halves, whose backs are capped with hydrogen and face each other across a gap.", "check_against_measurements": {"summary": "Barriers for holes were compared with 18 photoemission values from three groups, mostly of simple oxides on GaN. A change of insulator within one group's values was 0.63 eV off, against 1.03 eV for predicting no change, but among the metal oxides alone it was hardly better than predicting no change. Barriers for electrons failed the same check (1.6 eV off, no better than no change), and oxynitrides, the interface's own dipole and the other properties are unchecked.", "properties": {"barrier for holes": {"bar": "missed, with an error in a change of 0.63 eV, where 0.5 was allowed and predicting no change gives 1.03", "least_change_taken_as_resolved": "0.65 eV"}}, "failed": {"barrier for electrons": "an error in a change of 1.63 eV, against a bar of 0.50 and 1.60 for predicting no change"}}, "known_limit": "Against 12 measured cases on GaN and SiC, ten of this method's conduction edges were within about 0.8 eV, as often high as low. MgO's was about 3 eV too low, and that of an oxide of Al and Ti 1.5 eV too high. So a change in the barrier for electrons between insulators was no better than predicting none.", "caveats": ["By our own rule, a cell is partly crystallised if its cations' strongest Bragg peak is over half a perfect crystal's. Glassy ones have 0.15 to 0.4 of it, and some lie between.", "The hybrid's gaps of these glasses can miss those of real films by about 2 eV either way. Silica's is 9.9 eV against a measured 8.9 (Afanas'ev and Stesmans, 2000), and MgO's barriers on GaN are 2.3 eV for holes and 0.1 for electrons, against a measured 1.2 and 2.8 (Supardan and colleagues, 2019)."], "quench_ps": 13.8, "partly_crystallised": false, "strongest_bragg_peak_of_the_cations": 0.279, "barriers_ev": {"electrons": 0.483, "holes": 2.073}, "r2scan_gap_at_one_k_point_ev": 2.537, "largest_force_left_ev_angstrom": 0.037, "structure_from_learned_potential": {"lattice_angstrom": [[9.228, 5.328, 0.0], [-9.228, 5.328, 0.0], [0.0, 0.0, 43.858]], "sites_fractional": [["Si", 0.9997, 0.5028, 0.6257], ["Si", 0.1697, 0.8362, 0.6251], ["Si", 0.0023, 0.006, 0.6255], ["Si", 0.168, 0.3384, 0.6239], ["Si", 0.3328, 0.6696, 0.6244], ["Si", 0.3339, 0.1673, 0.6235], ["Si", 0.4985, 0.5006, 0.6236], ["Si", 0.666, 0.8368, 0.6266], ["Si", 0.5003, 0.0017, 0.6228], ["Si", 0.6674, 0.3387, 0.6253], ["Si", 0.8354, 0.6718, 0.6243], ["Si", 0.8323, 0.1708, 0.6272], ["C", 0.1657, 0.6684, 0.6107], ["C", 0.3327, 0.0008, 0.6095], ["C", 0.1675, 0.1697, 0.6102], ["C", 0.334, 0.5038, 0.6099], ["C", 0.501, 0.8343, 0.6102], ["C", 0.5005, 0.3344, 0.6101], ["C", 0.6674, 0.6705, 0.611], ["C", 0.8336, 0.0038, 0.6123], ["C", 0.6688, 0.1719, 0.6111], ["C", 0.8342, 0.5039, 0.6108], ["C", 0.0025, 0.8382, 0.6113], ["C", 0.9983, 0.3353, 0.6113], ["Si", 0.1663, 0.6668, 0.5676], ["Si", 0.3328, 0.9998, 0.567], ["Si", 0.1665, 0.1669, 0.5673], ["Si", 0.3334, 0.5008, 0.5672], ["Si", 0.5003, 0.833, 0.5674], ["Si", 0.5003, 0.3333, 0.5672], ["Si", 0.6668, 0.6677, 0.5677], ["Si", 0.8332, 0.0008, 0.5683], ["Si", 0.6676, 0.168, 0.5677], ["Si", 0.8335, 0.5006, 0.5676], ["Si", 0.0005, 0.8343, 0.5677], ["Si", 0.9991, 0.3333, 0.5679], ["C", 0.1667, 0.5, 0.5532], ["C", 0.3333, 0.8333, 0.5532], ["C", 0.1667, 1.0, 0.5532], ["C", 0.3333, 0.3333, 0.5532], ["C", 0.5, 0.6667, 0.5532], ["C", 0.5, 0.1667, 0.5532], ["C", 0.6667, 0.5, 0.5532], ["C", 0.8333, 0.8333, 0.5532], ["C", 0.6667, 1.0, 0.5532], ["C", 0.8333, 0.3333, 0.5532], ["C", 0.0, 0.6667, 0.5532], ["C", 0.0, 0.1667, 0.5532], ["Si", 0.1667, 0.5, 0.51], ["Si", 0.3333, 0.8333, 0.51], ["Si", 0.1667, 1.0, 0.51], ["Si", 0.3333, 0.3333, 0.51], ["Si", 0.5, 0.6667, 0.51], ["Si", 0.5, 0.1667, 0.51], ["Si", 0.6667, 0.5, 0.51], ["Si", 0.8333, 0.8333, 0.51], ["Si", 0.6667, 1.0, 0.51], ["Si", 0.8333, 0.3333, 0.51], ["Si", 0.0, 0.6667, 0.51], ["Si", 0.0, 0.1667, 0.51], ["C", 0.1667, 0.6667, 0.4956], ["C", 0.3333, 0.0, 0.4956], ["C", 0.1667, 0.1667, 0.4956], ["C", 0.3333, 0.5, 0.4956], ["C", 0.5, 0.8333, 0.4956], ["C", 0.5, 0.3333, 0.4956], ["C", 0.6667, 0.6667, 0.4956], ["C", 0.8333, 0.0, 0.4956], ["C", 0.6667, 0.1667, 0.4956], ["C", 0.8333, 0.5, 0.4956], ["C", 0.0, 0.8333, 0.4956], ["C", 0.0, 0.3333, 0.4956], ["Si", 0.1667, 0.6667, 0.4526], ["Si", 0.3333, 0.0, 0.4526], ["Si", 0.1667, 0.1667, 0.4526], ["Si", 0.3333, 0.5, 0.4526], ["Si", 0.5, 0.8333, 0.4526], ["Si", 0.5, 0.3333, 0.4526], ["Si", 0.6667, 0.6667, 0.4526], ["Si", 0.8333, 0.0, 0.4526], ["Si", 0.6667, 0.1667, 0.4526], ["Si", 0.8333, 0.5, 0.4526], ["Si", 0.0, 0.8333, 0.4526], ["Si", 0.0, 0.3333, 0.4526], ["C", 1.0, 0.5, 0.4384], ["C", 0.1667, 0.8333, 0.4384], ["C", 0.0, 0.0, 0.4384], ["C", 0.1667, 0.3333, 0.4384], ["C", 0.3333, 0.6667, 0.4384], ["C", 0.3333, 0.1667, 0.4384], ["C", 0.5, 0.5, 0.4384], ["C", 0.6667, 0.8333, 0.4384], ["C", 0.5, 1.0, 0.4384], ["C", 0.6667, 0.3333, 0.4384], ["C", 0.8333, 0.6667, 0.4384], ["C", 0.8333, 0.1667, 0.4384], ["Si", 1.0, 0.5, 0.3952], ["Si", 0.1667, 0.8333, 0.3952], ["Si", 0.0, 0.0, 0.3952], ["Si", 0.1667, 0.3333, 0.3952], ["Si", 0.3333, 0.6667, 0.3952], ["Si", 0.3333, 0.1667, 0.3952], ["Si", 0.5, 0.5, 0.3952], ["Si", 0.6667, 0.8333, 0.3952], ["Si", 0.5, 1.0, 0.3952], ["Si", 0.6667, 0.3333, 0.3952], ["Si", 0.8333, 0.6667, 0.3952], ["Si", 0.8333, 0.1667, 0.3952], ["C", 0.1667, 0.6667, 0.3808], ["C", 0.3333, 0.0, 0.3808], ["C", 0.1667, 0.1667, 0.3808], ["C", 0.3333, 0.5, 0.3808], ["C", 0.5, 0.8333, 0.3808], ["C", 0.5, 0.3333, 0.3808], ["C", 0.6667, 0.6667, 0.3808], ["C", 0.8333, 0.0, 0.3808], ["C", 0.6667, 0.1667, 0.3808], ["C", 0.8333, 0.5, 0.3808], ["C", 0.0, 0.8333, 0.3808], ["C", 0.0, 0.3333, 0.3808], ["H", 0.1667, 0.6667, 0.3564], ["H", 0.3333, 0.0, 0.3564], ["H", 0.1667, 0.1667, 0.3564], ["H", 0.3333, 0.5, 0.3564], ["H", 0.5, 0.8333, 0.3564], ["H", 0.5, 0.3333, 0.3564], ["H", 0.6667, 0.6667, 0.3564], ["H", 0.8333, 0.0, 0.3564], ["H", 0.6667, 0.1667, 0.3564], ["H", 0.8333, 0.5, 0.3564], ["H", 0.0, 0.8333, 0.3564], ["H", 0.0, 0.3333, 0.3564], ["Si", 0.0009, 0.4995, 0.0008], ["Si", 0.1683, 0.8355, 0.0002], ["Si", 0.0015, 0.9998, 0.9993], ["Si", 0.1627, 0.3306, 0.9988], ["Si", 0.3349, 0.6662, 0.9992], ["Si", 0.3332, 0.1658, 0.9988], ["Si", 0.5003, 0.5007, 0.9995], ["Si", 0.6691, 0.8344, 0.9999], ["Si", 0.4995, 0.9951, 0.9987], ["Si", 0.6707, 0.3336, 0.0007], ["Si", 0.837, 0.6684, 0.9994], ["Si", 0.833, 0.1654, 0.9995], ["C", 0.1687, 0.6681, 0.0138], ["C", 0.3355, 0.0011, 0.0135], ["C", 0.1678, 0.1665, 0.0134], ["C", 0.3315, 0.4979, 0.0133], ["C", 0.5016, 0.832, 0.0142], ["C", 0.4999, 0.3323, 0.0135], ["C", 0.6687, 0.667, 0.0136], ["C", 0.8353, 0.9997, 0.014], ["C", 0.6649, 0.1633, 0.0138], ["C", 0.8355, 0.502, 0.0146], ["C", 0.0017, 0.8343, 0.0143], ["C", 0.9997, 0.3327, 0.0146], ["Si", 0.1672, 0.667, 0.0572], ["Si", 0.334, 0.0006, 0.057], ["Si", 0.1669, 0.1667, 0.0569], ["Si", 0.3327, 0.4995, 0.0568], ["Si", 0.5004, 0.8333, 0.0572], ["Si", 0.4995, 0.3329, 0.057], ["Si", 0.6671, 0.6667, 0.0571], ["Si", 0.8337, 0.9999, 0.0571], ["Si", 0.6661, 0.1657, 0.0571], ["Si", 0.8337, 0.5006, 0.0575], ["Si", 0.0001, 0.8335, 0.0573], ["Si", 0.0, 0.3331, 0.0573], ["C", 0.1667, 0.5, 0.0716], ["C", 0.3333, 0.8333, 0.0716], ["C", 0.1667, 1.0, 0.0716], ["C", 0.3333, 0.3333, 0.0716], ["C", 0.5, 0.6667, 0.0716], ["C", 0.5, 0.1667, 0.0716], ["C", 0.6667, 0.5, 0.0716], ["C", 0.8333, 0.8333, 0.0716], ["C", 0.6667, 1.0, 0.0716], ["C", 0.8333, 0.3333, 0.0716], ["C", 0.0, 0.6667, 0.0716], ["C", 0.0, 0.1667, 0.0716], ["Si", 0.1667, 0.5, 0.1148], ["Si", 0.3333, 0.8333, 0.1148], ["Si", 0.1667, 1.0, 0.1148], ["Si", 0.3333, 0.3333, 0.1148], ["Si", 0.5, 0.6667, 0.1148], ["Si", 0.5, 0.1667, 0.1148], ["Si", 0.6667, 0.5, 0.1148], ["Si", 0.8333, 0.8333, 0.1148], ["Si", 0.6667, 1.0, 0.1148], ["Si", 0.8333, 0.3333, 0.1148], ["Si", 0.0, 0.6667, 0.1148], ["Si", 0.0, 0.1667, 0.1148], ["C", 0.1667, 0.6667, 0.1292], ["C", 0.3333, 0.0, 0.1292], ["C", 0.1667, 0.1667, 0.1292], ["C", 0.3333, 0.5, 0.1292], ["C", 0.5, 0.8333, 0.1292], ["C", 0.5, 0.3333, 0.1292], ["C", 0.6667, 0.6667, 0.1292], ["C", 0.8333, 0.0, 0.1292], ["C", 0.6667, 0.1667, 0.1292], ["C", 0.8333, 0.5, 0.1292], ["C", 0.0, 0.8333, 0.1292], ["C", 0.0, 0.3333, 0.1292], ["Si", 0.1667, 0.6667, 0.1722], ["Si", 0.3333, 0.0, 0.1722], ["Si", 0.1667, 0.1667, 0.1722], ["Si", 0.3333, 0.5, 0.1722], ["Si", 0.5, 0.8333, 0.1722], ["Si", 0.5, 0.3333, 0.1722], ["Si", 0.6667, 0.6667, 0.1722], ["Si", 0.8333, 0.0, 0.1722], ["Si", 0.6667, 0.1667, 0.1722], ["Si", 0.8333, 0.5, 0.1722], ["Si", 0.0, 0.8333, 0.1722], ["Si", 0.0, 0.3333, 0.1722], ["C", 1.0, 0.5, 0.1865], ["C", 0.1667, 0.8333, 0.1865], ["C", 0.0, 0.0, 0.1865], ["C", 0.1667, 0.3333, 0.1865], ["C", 0.3333, 0.6667, 0.1865], ["C", 0.3333, 0.1667, 0.1865], ["C", 0.5, 0.5, 0.1865], ["C", 0.6667, 0.8333, 0.1865], ["C", 0.5, 1.0, 0.1865], ["C", 0.6667, 0.3333, 0.1865], ["C", 0.8333, 0.6667, 0.1865], ["C", 0.8333, 0.1667, 0.1865], ["Si", 1.0, 0.5, 0.2296], ["Si", 0.1667, 0.8333, 0.2296], ["Si", 0.0, 0.0, 0.2296], ["Si", 0.1667, 0.3333, 0.2296], ["Si", 0.3333, 0.6667, 0.2296], ["Si", 0.3333, 0.1667, 0.2296], ["Si", 0.5, 0.5, 0.2296], ["Si", 0.6667, 0.8333, 0.2296], ["Si", 0.5, 1.0, 0.2296], ["Si", 0.6667, 0.3333, 0.2296], ["Si", 0.8333, 0.6667, 0.2296], ["Si", 0.8333, 0.1667, 0.2296], ["C", 0.1667, 0.6667, 0.244], ["C", 0.3333, 0.0, 0.244], ["C", 0.1667, 0.1667, 0.244], ["C", 0.3333, 0.5, 0.244], ["C", 0.5, 0.8333, 0.244], ["C", 0.5, 0.3333, 0.244], ["C", 0.6667, 0.6667, 0.244], ["C", 0.8333, 0.0, 0.244], ["C", 0.6667, 0.1667, 0.244], ["C", 0.8333, 0.5, 0.244], ["C", 0.0, 0.8333, 0.244], ["C", 0.0, 0.3333, 0.244], ["H", 0.1667, 0.6667, 0.2684], ["H", 0.3333, 0.0, 0.2684], ["H", 0.1667, 0.1667, 0.2684], ["H", 0.3333, 0.5, 0.2684], ["H", 0.5, 0.8333, 0.2684], ["H", 0.5, 0.3333, 0.2684], ["H", 0.6667, 0.6667, 0.2684], ["H", 0.8333, 0.0, 0.2684], ["H", 0.6667, 0.1667, 0.2684], ["H", 0.8333, 0.5, 0.2684], ["H", 0.0, 0.8333, 0.2684], ["H", 0.0, 0.3333, 0.2684], ["Sc", 0.7171, 0.7567, 0.7506], ["O", 0.8379, 0.6786, 0.6625], ["O", 0.5042, 0.1969, 0.8528], ["O", 0.1747, 0.8381, 0.663], ["O", 0.5119, 0.1777, 0.9159], ["Sc", 0.3802, 0.4848, 0.7448], ["Zr", 0.6689, 0.9508, 0.8154], ["O", 0.171, 0.8428, 0.9623], ["O", 0.0034, 0.5031, 0.9041], ["O", 0.1383, 0.6906, 0.7774], ["O", 0.8911, 0.4083, 0.7767], ["O", 0.7666, 0.8985, 0.7842], ["Zr", 0.1707, 0.2948, 0.8131], ["O", 0.673, 0.8363, 0.9618], ["O", 0.1951, 0.0251, 0.7131], ["O", 0.7619, 0.4718, 0.7195], ["Zr", 0.9478, 0.5992, 0.7562], ["O", 0.4027, 0.076, 0.7626], ["O", 0.9773, 0.7674, 0.8426], ["O", 0.3632, 0.8456, 0.7115], ["O", 0.0947, 0.3017, 0.9022], ["O", 0.2139, 0.7835, 0.9079], ["O", 0.6772, 0.3591, 0.6631], ["O", 0.1424, 0.3149, 0.9613], ["O", 0.8174, 0.4348, 0.8458], ["Zr", 0.377, 0.0202, 0.692], ["O", 0.1254, 0.1489, 0.848], ["O", 0.3078, 0.9263, 0.8275], ["O", 0.8333, 0.168, 0.963], ["O", 0.7919, 0.1678, 0.7309], ["O", 0.5052, 0.7623, 0.832], ["Sc", 0.1549, 0.1809, 0.9304], ["Zr", 0.8538, 0.3117, 0.8169], ["Zr", 0.7959, 0.3151, 0.6985], ["O", 0.5676, 0.1572, 0.7118], ["Sc", 0.4473, 0.1201, 0.8095], ["O", 0.0006, 0.4401, 0.7204], ["Zr", 0.9357, 0.1306, 0.8707], ["O", 0.6559, 0.4872, 0.9018], ["O", 0.5698, 0.6169, 0.7164], ["Sc", 0.3282, 0.2158, 0.8674], ["O", 0.4934, 0.9999, 0.6592], ["Sc", 0.8222, 0.0106, 0.6988], ["O", 0.3515, 0.2467, 0.802], ["O", 0.3302, 0.1627, 0.9598], ["Sc", 0.0298, 0.6651, 0.9343], ["O", 0.8552, 0.6847, 0.9616], ["O", 0.8534, 0.8452, 0.7146], ["Sc", 0.9934, 0.2838, 0.7507], ["Sc", 0.0142, 0.8492, 0.6923], ["Sc", 0.1689, 0.8411, 0.8655], ["O", 0.4828, 0.9699, 0.9611], ["Zr", 0.4899, 0.5771, 0.8181], ["O", 0.741, 0.1241, 0.8461], ["Zr", 0.1607, 0.6248, 0.6963], ["O", 0.0878, 0.0224, 0.7841], ["O", 0.4797, 0.8685, 0.7817], ["O", 0.5467, 0.5836, 0.7751], ["O", 0.039, 0.3472, 0.8455], ["Sc", 0.5021, 0.5441, 0.8877], ["O", 0.6343, 0.8953, 0.726], ["Zr", 0.6656, 0.5388, 0.689], ["O", 0.998, 0.5025, 0.6633], ["Zr", 0.2912, 0.7365, 0.8069], ["O", 0.0012, 0.5, 0.9633], ["Zr", 0.252, 0.1387, 0.7583], ["O", 0.2362, 0.0328, 0.8941], ["O", 0.3454, 0.6715, 0.962], ["O", 0.4962, 0.937, 0.9007], ["O", 0.3649, 0.3296, 0.9068], ["O", 0.3557, 0.4246, 0.8501], ["Zr", 0.5733, 0.0325, 0.7492], ["O", 0.6463, 0.7476, 0.9079], ["O", 0.9558, 0.0201, 0.9062], ["O", 0.8131, 0.1967, 0.9005], ["O", 0.0035, 0.9977, 0.9615], ["O", 0.6541, 0.1362, 0.7934], ["O", 0.9622, 0.2148, 0.7956], ["O", 0.3635, 0.6129, 0.9004], ["Zr", 0.8412, 0.8356, 0.931], ["O", 0.1862, 0.6616, 0.849], ["Zr", 0.1622, 0.5099, 0.8801], ["O", 0.0098, 0.0145, 0.6636], ["Zr", 0.5392, 0.3608, 0.9368], ["O", 0.1756, 0.3406, 0.6607], ["O", 0.0484, 0.7096, 0.7168], ["Zr", 0.6185, 0.1369, 0.8841], ["O", 0.0251, 0.1637, 0.7164], ["O", 0.6625, 0.8425, 0.6642], ["O", 0.3567, 0.3095, 0.7213], ["O", 0.5038, 0.4985, 0.9622], ["Sc", 0.9574, 0.3225, 0.935], ["Zr", 0.3347, 0.9781, 0.9297], ["O", 0.2841, 0.5285, 0.8024], ["Zr", 0.816, 0.5964, 0.8672], ["O", 0.3261, 0.6704, 0.6617], ["Sc", 0.9302, 0.8771, 0.8091], ["O", 0.1982, 0.3115, 0.7645], ["O", 0.8598, 0.7082, 0.7742], ["O", 0.9289, 0.7354, 0.9039], ["O", 0.5009, 0.4936, 0.6606], ["O", 0.3291, 0.1581, 0.6611], ["O", 0.2991, 0.5758, 0.7187], ["Sc", 0.4873, 0.7463, 0.6966], ["O", 0.836, 0.9507, 0.8411], ["Zr", 0.1964, 0.2114, 0.6901], ["Zr", 0.4951, 0.7843, 0.9304], ["O", 0.6792, 0.3432, 0.9638], ["O", 0.648, 0.6041, 0.8486], ["O", 0.8247, 0.1745, 0.6654]]}, "structure_after_r2scan": {"lattice_angstrom": [[9.228, 5.328, 0.0], [-9.228, 5.328, 0.0], [0.0, 0.0, 43.858]], "sites_fractional": [["Si", 0.9973, 0.4979, 0.6247], ["Si", 0.1702, 0.8342, 0.6249], ["Si", 0.9998, 0.0005, 0.6257], ["Si", 0.1672, 0.3354, 0.625], ["Si", 0.3323, 0.6671, 0.6252], ["Si", 0.3336, 0.1658, 0.6241], ["Si", 0.5012, 0.5006, 0.6245], ["Si", 0.6648, 0.8332, 0.6268], ["Si", 0.5002, 0.0009, 0.6232], ["Si", 0.6673, 0.3371, 0.6253], ["Si", 0.8368, 0.6687, 0.6231], ["Si", 0.8312, 0.1667, 0.6272], ["C", 0.1655, 0.6655, 0.6109], ["C", 0.3333, 0.0002, 0.6096], ["C", 0.1661, 0.167, 0.611], ["C", 0.3341, 0.5014, 0.6109], ["C", 0.5, 0.8326, 0.6109], ["C", 0.4998, 0.3331, 0.6106], ["C", 0.6683, 0.6691, 0.6108], ["C", 0.8324, 0.0004, 0.6125], ["C", 0.6685, 0.1698, 0.6112], ["C", 0.8335, 0.5007, 0.61], ["C", 0.0033, 0.8364, 0.6108], ["C", 0.9983, 0.3316, 0.6113], ["Si", 0.1664, 0.6664, 0.5676], ["Si", 0.3329, 0.9998, 0.5671], ["Si", 0.1663, 0.1665, 0.5677], ["Si", 0.3334, 0.5003, 0.5677], ["Si", 0.5001, 0.8326, 0.5677], ["Si", 0.5, 0.333, 0.5675], ["Si", 0.6668, 0.6675, 0.5676], ["Si", 0.8329, 0.0001, 0.5683], ["Si", 0.6676, 0.1678, 0.5678], ["Si", 0.8332, 0.4997, 0.5672], ["Si", 0.0009, 0.8343, 0.5675], ["Si", 0.9992, 0.3325, 0.5679], ["C", 0.1667, 0.5, 0.5532], ["C", 0.3333, 0.8333, 0.5532], ["C", 0.1667, 1.0, 0.5532], ["C", 0.3333, 0.3333, 0.5532], ["C", 0.5, 0.6667, 0.5532], ["C", 0.5, 0.1667, 0.5532], ["C", 0.6667, 0.5, 0.5532], ["C", 0.8333, 0.8333, 0.5532], ["C", 0.6667, 1.0, 0.5532], ["C", 0.8333, 0.3333, 0.5532], ["C", 0.0, 0.6667, 0.5532], ["C", 0.0, 0.1667, 0.5532], ["Si", 0.1667, 0.5, 0.51], ["Si", 0.3333, 0.8333, 0.51], ["Si", 0.1667, 1.0, 0.51], ["Si", 0.3333, 0.3333, 0.51], ["Si", 0.5, 0.6667, 0.51], ["Si", 0.5, 0.1667, 0.51], ["Si", 0.6667, 0.5, 0.51], ["Si", 0.8333, 0.8333, 0.51], ["Si", 0.6667, 1.0, 0.51], ["Si", 0.8333, 0.3333, 0.51], ["Si", 0.0, 0.6667, 0.51], ["Si", 0.0, 0.1667, 0.51], ["C", 0.1667, 0.6667, 0.4956], ["C", 0.3333, 0.0, 0.4956], ["C", 0.1667, 0.1667, 0.4956], ["C", 0.3333, 0.5, 0.4956], ["C", 0.5, 0.8333, 0.4956], ["C", 0.5, 0.3333, 0.4956], ["C", 0.6667, 0.6667, 0.4956], ["C", 0.8333, 0.0, 0.4956], ["C", 0.6667, 0.1667, 0.4956], ["C", 0.8333, 0.5, 0.4956], ["C", 0.0, 0.8333, 0.4956], ["C", 0.0, 0.3333, 0.4956], ["Si", 0.1667, 0.6667, 0.4526], ["Si", 0.3333, 0.0, 0.4526], ["Si", 0.1667, 0.1667, 0.4526], ["Si", 0.3333, 0.5, 0.4526], ["Si", 0.5, 0.8333, 0.4526], ["Si", 0.5, 0.3333, 0.4526], ["Si", 0.6667, 0.6667, 0.4526], ["Si", 0.8333, 0.0, 0.4526], ["Si", 0.6667, 0.1667, 0.4526], ["Si", 0.8333, 0.5, 0.4526], ["Si", 0.0, 0.8333, 0.4526], ["Si", 0.0, 0.3333, 0.4526], ["C", 1.0, 0.5, 0.4384], ["C", 0.1667, 0.8333, 0.4384], ["C", 0.0, 0.0, 0.4384], ["C", 0.1667, 0.3333, 0.4384], ["C", 0.3333, 0.6667, 0.4384], ["C", 0.3333, 0.1667, 0.4384], ["C", 0.5, 0.5, 0.4384], ["C", 0.6667, 0.8333, 0.4384], ["C", 0.5, 1.0, 0.4384], ["C", 0.6667, 0.3333, 0.4384], ["C", 0.8333, 0.6667, 0.4384], ["C", 0.8333, 0.1667, 0.4384], ["Si", 1.0, 0.5, 0.3952], ["Si", 0.1667, 0.8333, 0.3952], ["Si", 0.0, 0.0, 0.3952], ["Si", 0.1667, 0.3333, 0.3952], ["Si", 0.3333, 0.6667, 0.3952], ["Si", 0.3333, 0.1667, 0.3952], ["Si", 0.5, 0.5, 0.3952], ["Si", 0.6667, 0.8333, 0.3952], ["Si", 0.5, 1.0, 0.3952], ["Si", 0.6667, 0.3333, 0.3952], ["Si", 0.8333, 0.6667, 0.3952], ["Si", 0.8333, 0.1667, 0.3952], ["C", 0.1667, 0.6667, 0.3808], ["C", 0.3333, 0.0, 0.3808], ["C", 0.1667, 0.1667, 0.3808], ["C", 0.3333, 0.5, 0.3808], ["C", 0.5, 0.8333, 0.3808], ["C", 0.5, 0.3333, 0.3808], ["C", 0.6667, 0.6667, 0.3808], ["C", 0.8333, 0.0, 0.3808], ["C", 0.6667, 0.1667, 0.3808], ["C", 0.8333, 0.5, 0.3808], ["C", 0.0, 0.8333, 0.3808], ["C", 0.0, 0.3333, 0.3808], ["H", 0.1667, 0.6667, 0.3564], ["H", 0.3333, 0.0, 0.3564], ["H", 0.1667, 0.1667, 0.3564], ["H", 0.3333, 0.5, 0.3564], ["H", 0.5, 0.8333, 0.3564], ["H", 0.5, 0.3333, 0.3564], ["H", 0.6667, 0.6667, 0.3564], ["H", 0.8333, 0.0, 0.3564], ["H", 0.6667, 0.1667, 0.3564], ["H", 0.8333, 0.5, 0.3564], ["H", 0.0, 0.8333, 0.3564], ["H", 0.0, 0.3333, 0.3564], ["Si", 0.9992, 0.4987, 0.0009], ["Si", 0.1663, 0.8343, 0.0003], ["Si", 0.9998, 0.9991, 0.9996], ["Si", 0.1613, 0.3302, 0.9993], ["Si", 0.3335, 0.6649, 0.9996], ["Si", 0.3312, 0.1647, 0.999], ["Si", 0.4986, 0.4993, 0.9997], ["Si", 0.6668, 0.8334, 0.0001], ["Si", 0.4972, 0.994, 0.9988], ["Si", 0.6686, 0.333, 0.0005], ["Si", 0.8349, 0.6681, 0.9999], ["Si", 0.8312, 0.1644, 0.0], ["C", 0.1672, 0.6671, 0.0138], ["C", 0.3336, 0.0001, 0.0136], ["C", 0.1662, 0.1658, 0.0135], ["C", 0.3305, 0.4971, 0.0136], ["C", 0.5, 0.8314, 0.0143], ["C", 0.4986, 0.3314, 0.0136], ["C", 0.6665, 0.6661, 0.0137], ["C", 0.8335, 0.9987, 0.0141], ["C", 0.6633, 0.163, 0.0137], ["C", 0.8336, 0.501, 0.0145], ["C", 0.0004, 0.8337, 0.0145], ["C", 0.9981, 0.3322, 0.0147], ["Si", 0.1669, 0.6668, 0.0572], ["Si", 0.3336, 0.0004, 0.057], ["Si", 0.1667, 0.1665, 0.057], ["Si", 0.3325, 0.4992, 0.0569], ["Si", 0.5002, 0.8332, 0.0572], ["Si", 0.4992, 0.3325, 0.057], ["Si", 0.6667, 0.6665, 0.0571], ["Si", 0.8334, 0.9996, 0.0572], ["Si", 0.6656, 0.1655, 0.057], ["Si", 0.8334, 0.5004, 0.0574], ["Si", 0.0, 0.8334, 0.0574], ["Si", 0.9997, 0.3331, 0.0574], ["C", 0.1667, 0.5, 0.0716], ["C", 0.3333, 0.8333, 0.0716], ["C", 0.1667, 1.0, 0.0716], ["C", 0.3333, 0.3333, 0.0716], ["C", 0.5, 0.6667, 0.0716], ["C", 0.5, 0.1667, 0.0716], ["C", 0.6667, 0.5, 0.0716], ["C", 0.8333, 0.8333, 0.0716], ["C", 0.6667, 1.0, 0.0716], ["C", 0.8333, 0.3333, 0.0716], ["C", 0.0, 0.6667, 0.0716], ["C", 0.0, 0.1667, 0.0716], ["Si", 0.1667, 0.5, 0.1148], ["Si", 0.3333, 0.8333, 0.1148], ["Si", 0.1667, 1.0, 0.1148], ["Si", 0.3333, 0.3333, 0.1148], ["Si", 0.5, 0.6667, 0.1148], ["Si", 0.5, 0.1667, 0.1148], ["Si", 0.6667, 0.5, 0.1148], ["Si", 0.8333, 0.8333, 0.1148], ["Si", 0.6667, 1.0, 0.1148], ["Si", 0.8333, 0.3333, 0.1148], ["Si", 0.0, 0.6667, 0.1148], ["Si", 0.0, 0.1667, 0.1148], ["C", 0.1667, 0.6667, 0.1292], ["C", 0.3333, 0.0, 0.1292], ["C", 0.1667, 0.1667, 0.1292], ["C", 0.3333, 0.5, 0.1292], ["C", 0.5, 0.8333, 0.1292], ["C", 0.5, 0.3333, 0.1292], ["C", 0.6667, 0.6667, 0.1292], ["C", 0.8333, 0.0, 0.1292], ["C", 0.6667, 0.1667, 0.1292], ["C", 0.8333, 0.5, 0.1292], ["C", 0.0, 0.8333, 0.1292], ["C", 0.0, 0.3333, 0.1292], ["Si", 0.1667, 0.6667, 0.1722], ["Si", 0.3333, 0.0, 0.1722], ["Si", 0.1667, 0.1667, 0.1722], ["Si", 0.3333, 0.5, 0.1722], ["Si", 0.5, 0.8333, 0.1722], ["Si", 0.5, 0.3333, 0.1722], ["Si", 0.6667, 0.6667, 0.1722], ["Si", 0.8333, 0.0, 0.1722], ["Si", 0.6667, 0.1667, 0.1722], ["Si", 0.8333, 0.5, 0.1722], ["Si", 0.0, 0.8333, 0.1722], ["Si", 0.0, 0.3333, 0.1722], ["C", 1.0, 0.5, 0.1865], ["C", 0.1667, 0.8333, 0.1865], ["C", 0.0, 0.0, 0.1865], ["C", 0.1667, 0.3333, 0.1865], ["C", 0.3333, 0.6667, 0.1865], ["C", 0.3333, 0.1667, 0.1865], ["C", 0.5, 0.5, 0.1865], ["C", 0.6667, 0.8333, 0.1865], ["C", 0.5, 1.0, 0.1865], ["C", 0.6667, 0.3333, 0.1865], ["C", 0.8333, 0.6667, 0.1865], ["C", 0.8333, 0.1667, 0.1865], ["Si", 1.0, 0.5, 0.2296], ["Si", 0.1667, 0.8333, 0.2296], ["Si", 0.0, 0.0, 0.2296], ["Si", 0.1667, 0.3333, 0.2296], ["Si", 0.3333, 0.6667, 0.2296], ["Si", 0.3333, 0.1667, 0.2296], ["Si", 0.5, 0.5, 0.2296], ["Si", 0.6667, 0.8333, 0.2296], ["Si", 0.5, 1.0, 0.2296], ["Si", 0.6667, 0.3333, 0.2296], ["Si", 0.8333, 0.6667, 0.2296], ["Si", 0.8333, 0.1667, 0.2296], ["C", 0.1667, 0.6667, 0.244], ["C", 0.3333, 0.0, 0.244], ["C", 0.1667, 0.1667, 0.244], ["C", 0.3333, 0.5, 0.244], ["C", 0.5, 0.8333, 0.244], ["C", 0.5, 0.3333, 0.244], ["C", 0.6667, 0.6667, 0.244], ["C", 0.8333, 0.0, 0.244], ["C", 0.6667, 0.1667, 0.244], ["C", 0.8333, 0.5, 0.244], ["C", 0.0, 0.8333, 0.244], ["C", 0.0, 0.3333, 0.244], ["H", 0.1667, 0.6667, 0.2684], ["H", 0.3333, 0.0, 0.2684], ["H", 0.1667, 0.1667, 0.2684], ["H", 0.3333, 0.5, 0.2684], ["H", 0.5, 0.8333, 0.2684], ["H", 0.5, 0.3333, 0.2684], ["H", 0.6667, 0.6667, 0.2684], ["H", 0.8333, 0.0, 0.2684], ["H", 0.6667, 0.1667, 0.2684], ["H", 0.8333, 0.5, 0.2684], ["H", 0.0, 0.8333, 0.2684], ["H", 0.0, 0.3333, 0.2684], ["Sc", 0.7039, 0.7196, 0.7517], ["O", 0.8483, 0.6744, 0.6607], ["O", 0.5015, 0.1885, 0.8517], ["O", 0.1784, 0.8376, 0.6627], ["O", 0.5064, 0.1729, 0.9156], ["Sc", 0.3656, 0.4655, 0.7466], ["Zr", 0.6653, 0.9436, 0.8161], ["O", 0.1675, 0.8404, 0.9624], ["O", 0.9802, 0.5018, 0.903], ["O", 0.1329, 0.674, 0.7783], ["O", 0.8894, 0.3896, 0.7754], ["O", 0.7104, 0.8057, 0.7934], ["Zr", 0.176, 0.303, 0.8144], ["O", 0.6685, 0.8335, 0.9621], ["O", 0.1862, 0.0063, 0.7127], ["O", 0.7673, 0.4674, 0.719], ["Zr", 0.9476, 0.5822, 0.7552], ["O", 0.3893, 0.0595, 0.7627], ["O", 0.9782, 0.757, 0.8444], ["O", 0.4004, 0.867, 0.7152], ["O", 0.0865, 0.3077, 0.9034], ["O", 0.2065, 0.7702, 0.9082], ["O", 0.6774, 0.3567, 0.6629], ["O", 0.1401, 0.3153, 0.962], ["O", 0.81, 0.4246, 0.8451], ["Zr", 0.3756, 0.0176, 0.6921], ["O", 0.1292, 0.1604, 0.8504], ["O", 0.3077, 0.9174, 0.8269], ["O", 0.8309, 0.1648, 0.9634], ["O", 0.7755, 0.1443, 0.7295], ["O", 0.5014, 0.7677, 0.835], ["Sc", 0.1495, 0.1854, 0.9308], ["Zr", 0.8457, 0.3005, 0.8168], ["Zr", 0.7799, 0.2985, 0.6979], ["O", 0.5615, 0.1615, 0.7125], ["Sc", 0.4418, 0.1097, 0.8083], ["O", 0.9921, 0.4108, 0.7193], ["Zr", 0.9346, 0.131, 0.8704], ["O", 0.6467, 0.4789, 0.9012], ["O", 0.5523, 0.593, 0.7182], ["Sc", 0.3292, 0.2116, 0.8668], ["O", 0.4949, 0.0018, 0.6598], ["Sc", 0.8131, 0.993, 0.6979], ["O", 0.3187, 0.2092, 0.803], ["O", 0.3275, 0.1616, 0.96], ["Sc", 0.0196, 0.6634, 0.9351], ["O", 0.8509, 0.6846, 0.9622], ["O", 0.8276, 0.7762, 0.7121], ["Sc", 0.9732, 0.2556, 0.7519], ["Sc", 0.0148, 0.8297, 0.6915], ["Sc", 0.1737, 0.8361, 0.8648], ["O", 0.4775, 0.9674, 0.9613], ["Zr", 0.5142, 0.5963, 0.8165], ["O", 0.7383, 0.1164, 0.847], ["Zr", 0.1464, 0.5881, 0.695], ["O", 0.0529, 0.9785, 0.7804], ["O", 0.4799, 0.8559, 0.7815], ["O", 0.5369, 0.5378, 0.7749], ["O", 0.0389, 0.3514, 0.8456], ["Sc", 0.4994, 0.5424, 0.8861], ["O", 0.6459, 0.8733, 0.7288], ["Zr", 0.6809, 0.5534, 0.69], ["O", 0.9898, 0.4891, 0.6622], ["Zr", 0.2913, 0.7288, 0.8068], ["O", 0.9976, 0.4989, 0.9634], ["Zr", 0.2283, 0.1131, 0.7596], ["O", 0.2388, 0.023, 0.8922], ["O", 0.3427, 0.6684, 0.9625], ["O", 0.4871, 0.9305, 0.9013], ["O", 0.3558, 0.3237, 0.9062], ["O", 0.3759, 0.428, 0.8472], ["Zr", 0.5577, 0.0101, 0.7472], ["O", 0.6404, 0.7428, 0.9082], ["O", 0.9533, 0.0228, 0.9064], ["O", 0.8047, 0.1911, 0.9009], ["O", 0.0009, 0.997, 0.9618], ["O", 0.6475, 0.1231, 0.7938], ["O", 0.9518, 0.1965, 0.7977], ["O", 0.3562, 0.6041, 0.9004], ["Zr", 0.8369, 0.8367, 0.9315], ["O", 0.1865, 0.6557, 0.8486], ["Zr", 0.1514, 0.5128, 0.8819], ["O", 0.0016, 0.0004, 0.6642], ["Zr", 0.5302, 0.3546, 0.9368], ["O", 0.1696, 0.334, 0.6624], ["O", 0.0606, 0.6943, 0.716], ["Zr", 0.6112, 0.1297, 0.8838], ["O", 0.0088, 0.1288, 0.7185], ["O", 0.66, 0.835, 0.6649], ["O", 0.3287, 0.286, 0.723], ["O", 0.4999, 0.4944, 0.9624], ["Sc", 0.9425, 0.319, 0.9351], ["Zr", 0.3301, 0.9713, 0.9295], ["O", 0.2991, 0.5306, 0.8009], ["Zr", 0.8158, 0.5848, 0.8691], ["O", 0.325, 0.6658, 0.6629], ["Sc", 0.9133, 0.8444, 0.8107], ["O", 0.1803, 0.2943, 0.7664], ["O", 0.8524, 0.6784, 0.7745], ["O", 0.9194, 0.7339, 0.9053], ["O", 0.5137, 0.505, 0.6614], ["O", 0.3265, 0.1558, 0.6618], ["O", 0.2964, 0.5728, 0.7205], ["Sc", 0.4851, 0.7322, 0.6984], ["O", 0.8432, 0.9541, 0.84], ["Zr", 0.1822, 0.1924, 0.6902], ["Zr", 0.4886, 0.7766, 0.9305], ["O", 0.674, 0.3412, 0.9635], ["O", 0.6613, 0.6117, 0.8486], ["O", 0.8212, 0.1632, 0.6656]]}, "definitions": "The barrier for holes is the channel's valence edge less the insulator's, and that for electrons is the insulator's conduction edge less the channel's. By our own rule, the glass's valence edge passes over one filled level for every 20 anions, which in oxides usually puts it 0.2 to 0.7 eV under the highest, and with nitrogen can put it further. Its conduction edge passes over up to as many empty levels that are spread over fewer than ten atoms.", "run_times": ["r²SCAN and HSE06 on the channel's crystal (8 atoms): 8 s on 16 vCPUs (Intel Xeon).", "melt, quench and vibrations of the glass with PET-MAD, 6 runs (98 atoms): 1,811 to 2,428 s each on 4 vCPUs (AMD EPYC).", "r²SCAN relaxation of the glass in the DFT code, 6 runs (98 atoms): 125 to 551 s each on 16 vCPUs (AMD EPYC, Intel Xeon).", "levels of the glass in the DFT code, once with HSE06 and twice with dielectric-dependent PBE0, 6 runs (98 atoms): 196 to 336 s each on 16 vCPUs (AMD EPYC, Intel Xeon).", "melt and quench of the insulator on the channel with PET-MAD, 10 runs (278 atoms): 1,213 to 1,682 s each on 16 vCPUs (AMD EPYC).", "r²SCAN relaxation of the stack in the DFT code, 10 runs (374 atoms): 257 to 513 s each on 16 vCPUs (Intel Xeon)."]}